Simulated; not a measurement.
{"material": "amorphous Hf₆₇Si₂₇Ti₆ oxide", "nominal_atomic_percent": {"Hf": 22.33, "O": 66.67, "Si": 9.0, "Ti": 2.0}, "how_its_cells_were_made": "The learned potential PET-MAD-S 1.6 cooled 6 melts of about 100 atoms (starting temperature 4300 to 4500 K) at 94 to 99 K/ps, with its pressure corrected to DFT's, to 45% of their starting temperature, and then to 300 K in a few ps. VASP, in r²SCAN+rVV10 without spin, then relaxed each glass's atoms and volume at 0 K. Springs kept the hot anions from pairing. So fast a quench leaves more disorder than a real glass has, and the composition may really crystallise or unmix.", "cell": "Number 5 of 6. One cell's values scatter about the glass's.", "atoms_in_the_cell": {"Hf": 22, "O": 66, "Si": 9, "Ti": 2}, "structure": {"method": "A learned potential's quench, last relaxed in r²SCAN+rVV10 by our DFT code.", "cubic_cell_side_angstrom": 10.849, "positions_angstrom": {"Hf": [[5.58, 4.01, 1.11], [2.75, 9.69, 1.26], [10.22, 5.42, 3.15], [3.06, 0.12, 7.43], [3.57, 5.9, 6.24], [7.5, 7.19, 2.22], [0.28, 2.31, 5.32], [10.81, 2.84, 0.96], [6.82, 0.15, 8.36], [7.64, 9.2, 4.91], [9.91, 10.45, 6.75], [1.87, 10.74, 4.37], [4.45, 8.55, 4.62], [9.59, 10.55, 2.67], [9.94, 2.47, 8.47], [2.72, 1.62, 10.35], [8.69, 5.59, 10.19], [0.14, 10.72, 10.4], [0.4, 5.27, 6.28], [3.63, 3.25, 4.39], [6.72, 5.19, 4.44], [0.14, 7.56, 0.5]], "O": [[9.39, 3.4, 2.44], [10.43, 4.11, 4.76], [2.11, 1.97, 4.34], [9.86, 0.24, 8.74], [5.86, 0.17, 1.91], [8.44, 6.19, 3.77], [4.9, 1.85, 3.7], [3.66, 10.39, 3.05], [1.73, 6.73, 6.95], [7.15, 5.31, 6.33], [4.64, 7.58, 6.24], [9.55, 9.78, 4.79], [7.85, 10.42, 6.66], [9.64, 6.09, 6.99], [1.66, 0.62, 1.0], [2.04, 6.41, 0.16], [5.87, 10.2, 4.41], [7.52, 6.51, 8.56], [1.27, 8.77, 5.28], [1.34, 9.28, 2.94], [4.06, 2.48, 6.21], [7.82, 7.82, 6.25], [5.9, 3.04, 8.0], [6.95, 2.74, 1.68], [2.92, 7.35, 4.02], [7.09, 7.08, 0.19], [9.8, 3.92, 10.57], [6.77, 4.2, 10.23], [4.22, 5.42, 0.37], [10.0, 9.31, 0.84], [4.01, 10.77, 0.07], [8.16, 9.0, 2.84], [6.89, 9.12, 9.03], [1.44, 9.01, 10.75], [0.45, 1.97, 9.94], [7.94, 1.92, 8.8], [9.67, 1.65, 6.53], [2.04, 3.41, 0.23], [4.99, 0.11, 7.82], [0.43, 3.46, 7.23], [3.75, 4.02, 2.4], [1.93, 0.19, 9.16], [8.56, 4.18, 8.44], [0.34, 6.57, 4.62], [0.88, 4.38, 2.16], [6.36, 5.43, 2.32], [6.19, 7.63, 3.89], [4.76, 4.95, 4.88], [7.42, 3.41, 4.17], [1.14, 0.48, 6.29], [3.86, 8.02, 1.13], [2.25, 4.58, 5.38], [8.23, 1.03, 3.23], [4.43, 7.37, 9.51], [2.59, 9.06, 7.63], [9.26, 6.26, 1.34], [0.66, 7.02, 2.42], [6.54, 0.56, 10.3], [3.48, 10.25, 5.5], [4.64, 2.24, 0.41], [10.16, 6.75, 9.77], [3.96, 4.74, 7.75], [3.4, 2.23, 8.58], [9.95, 0.99, 1.05], [0.03, 0.85, 3.81], [10.79, 8.8, 7.49]], "Si": [[5.39, 0.75, 0.48], [1.37, 8.35, 6.92], [5.13, 0.34, 3.33], [3.64, 6.89, 10.84], [7.2, 3.37, 8.87], [1.3, 7.75, 3.85], [4.32, 3.17, 7.63], [8.0, 2.6, 2.89], [8.08, 6.43, 7.0]], "Ti": [[2.48, 4.76, 1.28], [6.29, 7.59, 9.47]]}}, "density": {"method": "The volume that VASP's r²SCAN+rVV10 gave after the learned potential's quench.", "known_error": "It was 4% from the measured density (root mean square) in 45 oxide glasses and dense films.", "g_per_cm3": 6.93}, "thermal_conductivity": {"method": "Calculated by the harmonic theory of Allen and Feldman, in r²SCAN+rVV10 without spin, by our plane-wave PAW DFT code. That relaxed the cell's atoms again at its volume, to 0.003 eV/Å, and found its force constants by perturbation theory, at 500 eV and Γ. They were interpolated to 4×4×4 wavevectors, with the long-ranged forces of the Born charges. A mode's diffusivity sums its couplings to the others by the heat flux, and we gave that sum's delta function a Gaussian's standard deviation of 1.2 meV, which is four spacings of the lower half of the modes. The modes have Bose–Einstein statistics, and the structure is frozen at every temperature. Anharmonicity, the long free paths of sound waves, any electrons' heat and a film's interfaces are left out.", "known_error": "It usually reads low, and it failed its check on films. For about 55 bulk oxide glasses at room temperature, it gave a median 0.8 of the measured value, and 0.65 to 1.1 for eight in ten. About a quarter of those were measured as diffusivities, which we multiplied by our own heat capacities. For 19 oxide and nitride films the median was 0.8 too, but that range was 0.5 to 1.6, and it predicted the changes between one laboratory's films no better than assuming none. In–Zn and In–Ga–Zn oxides read 0.45 to 0.75, and no oxide of Hf or Zr could be checked. Other temperatures are nearly unchecked, and the cold values can be much lower still, as Si₃N₄'s was at 100 K.", "cautions": ["Some of these results are doubtful; see the notes after them."], "at_300_k_w_per_m_k": 0.704, "along_x_y_and_z_at_300_k_w_per_m_k": [0.703, 0.762, 0.647], "by_temperature_w_per_m_k": {"100 K": 0.357, "150 K": 0.483, "200 K": 0.579, "250 K": 0.651, "300 K": 0.704, "400 K": 0.773, "500 K": 0.813, "600 K": 0.837}, "notes_on_the_results": {"cautions": ["In this cell, some interpolated modes away from Γ are imaginary, and are left out."]}}, "dielectric_response": {"method": "Perturbation theory in r²SCAN+rVV10 by our DFT code, on a shifted 2×2×2 mesh, with the ions' part from the harmonic modes at Γ. One soft mode can dominate that part in a cell.", "known_error": "These weren't themselves checked against measurements. In 356 oxide cells both constants were a median 2% above those of a method in VASP, whose static constant erred by about 25% against measured oxides. That one was 1.6 to 1.8 times too high for five of nine films with much La or Zr, and only 0.4 to 0.6 of the four highest measured constants, those of Nb₂O₅, SrTa₂O₆, LaLuO₃ and a bismuth borate.", "electronic_dielectric_constant": 3.67, "static_dielectric_constant": 13.7, "mean_born_charges_e": {"Hf": 4.84, "O": -2.24, "Si": 3.64, "Ti": 4.22}}, "run_times": ["r²SCAN+rVV10 relaxation, perturbation theory with a field and Allen–Feldman sums in our DFT code (99 atoms): 880 s on 16 vCPUs (AMD EPYC)."]}